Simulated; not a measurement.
{"material": "Zr₃In on 6H-SiC(000-1)", "family": "contacts to silicon carbide", "design": {"semiconductor": "6H-SiC", "face": "(000-1)", "contact": "Zr3In"}, "name": "Zr₃In on 6H-SiC(000-1)", "semiconductor": "6H-SiC", "semiconductor_face": "(000-1)", "contact": "Zr3In", "contact_structure": "relaxed from COD 1539279", "contact_space_group": "Pm-3m", "spin": "none, so any magnetic order is left out", "terminating_element": null, "segregated_element": null, "method": "Periodic cells of alternating semiconductor and contact, each with two interfaces and its own orientation of the contact, which takes the strain. The learned potential PET-MAD chose each cell's endings and arrangement. Our DFT code then relaxed all but the semiconductor's middle in r²SCAN (PAW, 480 eV). A barrier joins r²SCAN's Fermi level to the bulk's HSE06 band edges through the electrostatic potential in that middle, with spin–orbit coupling in the valence edge. It is the named face's, and the interface energy is the mean of that face's and the opposite one's. The interface energy is against the bulk semiconductor and the strained contact, whose strain energy is the learned potential's, at the chemical potentials given, which are in the middle of any range that is left free, and against the pure element for any added atoms. That with no reservoir has each cell at the potentials that favour it least, of those that the two crystals allow. A relaxation has settled once its forces are under 0.12 eV/Å and the next step promises under 0.03 eV, or once they are under 0.35 eV/Å and two steps have gained under 0.03 eV.", "check_against_measurements": {"summary": "This method failed its comparison with measurements on such contacts. Against 8 published barriers of cleanly laid or reacted contacts on bare 6H-SiC, it was 0.39 eV off (root mean square), and 0.18 eV too high on average. Seven more, on oxygen-covered 3C-SiC, were 0.71 eV too low. Over all 15, the difference between two contacts was 0.51 eV off, which is worse than the 0.41 eV of predicting none, and had the right sign in only 12 of 23 pairs that differ by 0.2 eV or more. Most compounds, and interface energies, are unchecked. The calculated gaps are 0.11 to 0.14 eV under the measured ones in Hara's thesis (Kyoto University). So these values are this method's, and aren't known to be a real contact's.", "properties": {}}, "notes": ["with one cell, the barrier is that of the arrangement found, and another search could give a different one", "on this polar face the barrier is rough, as the potential's slope in the semiconductor's middle is followed in a straight line to the face", "every interface is clean and at 0 K; the search lets the outer 3 to 4 Å of each crystal mix, which for a reactive metal can take up most or all of the contact, as that may be only 11 Å thick", "the search is short and can miss the lowest arrangement, and the barriers have no image lowering or band bending", "the k-mesh is shifted to leave out the zone's centre, so states at a band's very edge aren't sampled; a negative barrier means that the Fermi level lies in the band, and its size is rough", "VASP supplied the band edges' small steps from the k-mesh to the true extrema, and the spin–orbit shift", "the search could add or remove outer atoms, so the element that meets the contact needn't be the one that usually ends this face"], "electron_barrier_eV": 0.75, "hole_barrier_eV": 2.16, "hse06_band_gap_eV": 2.91, "interface_energy_J_per_m2": 0.41, "interface_energy_with_no_reservoir_J_per_m2": 0.61, "values_are": "means over the cells", "cells_without_a_result": 0, "barrier_standard_error_eV": 0.27, "barrier_standard_error_is": "from the 0.27 eV by which such a contact's cells usually scatter", "chemical_potentials_against_the_elements_eV": {"Si": -0.36, "C": -0.36, "Zr": -0.2, "In": -0.61}, "cells": [{"contact_face": "(111)", "contact_strains_percent": [-2.6, -2.6], "area_angstrom2": 32.8, "formula": "C36In5Si36Zr19", "electron_barrier_eV": 0.75, "hole_barrier_eV": 2.16, "interface_energy_J_per_m2": 0.41, "rough_electron_barrier_at_the_opposite_face_eV": 0.62, "k_mesh": [6, 6, 1], "largest_force_eV_per_angstrom": 0.073, "relaxation_settled": true, "thickest_mixed_layer_angstrom": 0.0, "contact_atoms": 24, "contact_atoms_over_3.6_angstrom_from_the_semiconductors": 16, "structure_from_the_learned_potential": {"lattice_angstrom": [[6.153, 0.0, 0.0], [3.077, 5.329, 0.0], [-1.55, -0.916, 38.018]], "species": ["Zr", "Zr", "Zr", "In", "In", "Zr", "Zr", "Zr", "Si", "Si", "Si", "Si", "C", "C", "C", "C", "Si", "Si", "Si", "Si", "C", "C", "C", "C", "Si", "Si", "Si", "Si", "C", "C", "C", "C", "Si", "Si", "Si", "Si", "C", "C", "C", "C", "Si", "Si", "Si", "Si", "C", "C", "C", "C", "Si", "Si", "Si", "Si", "C", "C", "C", "C", "Si", "Si", "Si", "Si", "C", "C", "C", "C", "Si", "Si", "Si", "Si", "C", "C", "C", "C", "Si", "Si", "Si", "Si", "C", "C", "C", "C", "Zr", "Zr", "Zr", "Zr", "In", "Zr", "Zr", "Zr", "In", "Zr", "Zr", "Zr", "In", "Zr", "Zr", "Zr"], "cartesian_positions_angstrom": [[4.648, 4.459, -15.319], [7.666, 4.459, -15.322], [3.081, 1.742, -15.322], [6.158, 1.779, -15.175], [3.076, 3.559, -12.857], [1.564, 0.877, -12.514], [6.155, 3.585, -12.514], [4.59, 0.878, -12.514], [6.153, 1.778, -10.382], [7.721, 4.426, -10.365], [4.585, 4.424, -10.364], [3.077, 1.814, -10.367], [6.154, 3.554, -9.79], [4.615, 0.891, -9.79], [1.539, 0.89, -9.792], [3.076, 3.555, -9.686], [6.154, 3.554, -7.878], [4.615, 0.891, -7.879], [1.538, 0.89, -7.879], [3.077, 3.555, -7.829], [6.154, 5.331, -7.268], [7.685, 2.662, -7.253], [6.153, 0.01, -7.254], [4.622, 2.662, -7.253], [0.001, 0.005, -5.348], [1.536, 2.663, -5.348], [6.155, 5.33, -5.354], [4.62, 2.663, -5.348], [4.615, 0.888, -4.724], [6.154, 3.555, -4.724], [1.54, 0.888, -4.724], [3.078, 3.553, -4.729], [4.615, 0.888, -2.831], [6.153, 3.553, -2.831], [1.538, 0.888, -2.831], [3.077, 3.553, -2.831], [3.077, 1.776, -2.204], [4.615, 4.441, -2.204], [6.153, 1.776, -2.204], [7.692, 4.441, -2.204], [3.077, 1.776, -0.317], [4.615, 4.441, -0.317], [6.153, 1.776, -0.317], [7.692, 4.441, -0.317], [0.0, 0.0, 0.307], [1.538, 2.664, 0.307], [6.153, 5.329, 0.307], [4.615, 2.664, 0.307], [0.0, 0.0, 2.2], [1.538, 2.664, 2.2], [6.153, 5.329, 2.2], [4.615, 2.664, 2.2], [3.077, 1.776, 2.831], [4.615, 4.441, 2.831], [6.153, 1.776, 2.831], [7.692, 4.441, 2.831], [3.077, 1.774, 4.716], [4.615, 4.438, 4.716], [6.153, 1.774, 4.716], [7.692, 4.439, 4.716], [4.615, 0.886, 5.351], [6.153, 3.55, 5.35], [1.538, 0.885, 5.349], [3.077, 3.551, 5.349], [6.152, 3.549, 7.228], [4.614, 0.884, 7.228], [1.538, 0.884, 7.227], [3.077, 3.549, 7.228], [1.538, 2.66, 7.852], [3.076, -0.004, 7.859], [6.153, -0.004, 7.859], [4.615, 2.661, 7.859], [1.539, 2.662, 9.736], [3.085, 0.002, 9.749], [6.146, 0.002, 9.749], [4.616, 2.653, 9.749], [6.161, 3.546, 10.385], [3.071, 3.546, 10.385], [1.539, 0.892, 10.384], [4.616, 0.886, 10.396], [4.617, 4.436, 12.085], [3.078, 1.77, 12.2], [6.156, 1.77, 12.201], [7.694, 4.436, 12.199], [4.609, 0.877, 14.809], [1.53, 0.867, 14.861], [6.138, 3.546, 14.856], [3.078, 3.546, 14.857], [1.531, 2.648, 17.496], [6.148, 5.313, 17.483], [3.064, 5.314, 17.483], [4.607, 2.642, 17.481], [4.608, 4.418, 20.081], [6.137, 1.748, 20.127], [3.078, 1.749, 20.127], [7.685, 4.428, 20.128]]}, "structure_relaxed_in_r2scan": {"lattice_angstrom": [[6.153, 0.0, 0.0], [3.077, 5.329, 0.0], [-1.554, -0.908, 37.93]], "species": ["Zr", "Zr", "Zr", "In", "In", "Zr", "Zr", "Zr", "Si", "Si", "Si", "Si", "C", "C", "C", "C", "Si", "Si", "Si", "Si", "C", "C", "C", "C", "Si", "Si", "Si", "Si", "C", "C", "C", "C", "Si", "Si", "Si", "Si", "C", "C", "C", "C", "Si", "Si", "Si", "Si", "C", "C", "C", "C", "Si", "Si", "Si", "Si", "C", "C", "C", "C", "Si", "Si", "Si", "Si", "C", "C", "C", "C", "Si", "Si", "Si", "Si", "C", "C", "C", "C", "Si", "Si", "Si", "Si", "C", "C", "C", "C", "Zr", "Zr", "Zr", "Zr", "In", "Zr", "Zr", "Zr", "In", "Zr", "Zr", "Zr", "In", "Zr", "Zr", "Zr"], "cartesian_positions_angstrom": [[4.661, 4.468, -15.297], [7.671, 4.458, -15.306], [3.08, 1.752, -15.306], [6.158, 1.78, -15.174], [3.081, 3.556, -12.842], [1.553, 0.884, -12.532], [6.156, 3.569, -12.532], [4.599, 0.88, -12.536], [6.154, 1.777, -10.399], [7.71, 4.43, -10.379], [4.595, 4.43, -10.379], [3.077, 1.799, -10.379], [6.153, 3.552, -9.773], [4.617, 0.89, -9.772], [1.537, 0.889, -9.773], [3.076, 3.553, -9.702], [6.153, 3.55, -7.876], [4.617, 0.89, -7.876], [1.536, 0.89, -7.876], [3.076, 3.553, -7.843], [6.153, 5.329, -7.26], [7.686, 2.662, -7.243], [6.153, 0.005, -7.244], [4.619, 2.662, -7.244], [-0.0, 0.003, -5.35], [1.535, 2.663, -5.349], [6.153, 5.329, -5.356], [4.617, 2.663, -5.349], [4.614, 0.888, -4.72], [6.153, 3.554, -4.72], [1.539, 0.887, -4.72], [3.076, 3.553, -4.723], [4.615, 0.888, -2.831], [6.153, 3.553, -2.831], [1.538, 0.888, -2.831], [3.077, 3.553, -2.831], [3.077, 1.776, -2.204], [4.615, 4.441, -2.204], [6.153, 1.776, -2.204], [7.692, 4.441, -2.204], [3.077, 1.776, -0.317], [4.615, 4.441, -0.317], [6.153, 1.776, -0.317], [7.692, 4.441, -0.317], [0.0, 0.0, 0.307], [1.538, 2.664, 0.307], [6.153, 5.329, 0.307], [4.615, 2.664, 0.307], [0.0, 0.0, 2.2], [1.538, 2.664, 2.2], [6.153, 5.329, 2.2], [4.615, 2.664, 2.2], [3.077, 1.776, 2.831], [4.615, 4.441, 2.831], [6.153, 1.776, 2.831], [7.692, 4.441, 2.831], [3.076, 1.776, 4.72], [4.615, 4.44, 4.72], [6.153, 1.776, 4.72], [7.692, 4.44, 4.72], [4.615, 0.887, 5.348], [6.153, 3.552, 5.348], [1.538, 0.887, 5.348], [3.076, 3.552, 5.348], [6.154, 3.551, 7.237], [4.615, 0.887, 7.236], [1.538, 0.888, 7.237], [3.076, 3.551, 7.237], [1.538, 2.663, 7.86], [3.076, -0.002, 7.86], [6.153, -0.001, 7.859], [4.615, 2.663, 7.859], [1.537, 2.662, 9.754], [3.081, 0.001, 9.752], [6.147, 0.001, 9.752], [4.615, 2.656, 9.751], [6.154, 3.549, 10.398], [3.075, 3.549, 10.396], [1.538, 0.888, 10.398], [4.614, 0.886, 10.402], [4.613, 4.436, 12.097], [3.083, 1.772, 12.188], [6.146, 1.769, 12.195], [7.694, 4.444, 12.188], [4.609, 0.88, 14.773], [1.534, 0.887, 14.848], [6.155, 3.542, 14.847], [3.081, 3.55, 14.836], [1.537, 2.657, 17.459], [6.153, 5.322, 17.437], [3.064, 5.329, 17.445], [4.615, 2.643, 17.444], [4.61, 4.429, 20.025], [6.137, 1.758, 20.077], [3.082, 1.758, 20.071], [7.686, 4.441, 20.071]]}}], "notes_on_the_results": {"notes": ["the search could add or remove atoms at the chemical potentials given, as if from a reservoir, and the interface energy includes what that gained; had the two crystals been their only source, with pure elements left over, the same cells would give 0.61 J/m², or less if those elements reacted in turn"]}, "run_times": ["structure search with the learned potential PET-MAD (96 atoms): 380 s on 16 vCPUs (AMD EPYC).", "r²SCAN relaxation in our DFT code (96 atoms): 141 s on 16 vCPUs (AMD EPYC).", "r²SCAN single point in our DFT code (96 atoms): 238 s on 16 vCPUs (AMD EPYC)."]}